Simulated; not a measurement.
{"property": "how strain changes a point defect's energies", "host": "C54 TiSi2", "formula": "TiSi2", "defect": "S on a site of Si", "symbol": "S_Si", "method": "Plane-wave PAW DFT, in a supercell of 96 sites with 4×4×4 k-points, Methfessel–Paxton smearing of 0.2 eV and the defect's own symmetry, at 0 K and without vibrations, dispersion or spin–orbit coupling. It started on that site and was rattled and relaxed, and no other site was searched. PBEsol relaxed the atoms to 0.005 eV/Å without strain, and to 0.01 at each strain of the series. r²SCAN and RPBE each moved the atoms again, without strain. Each method has its own lattice and elastic constants, and its cutoff's middle is 390 eV in PBEsol, 450 eV in r²SCAN and 390 eV in RPBE. Each relaxed cell was searched for lower electronic states of that symmetry. A strained one starts from the unstrained structure and magnetic order, so another form may come lower under strain. Dipoles come from the stress less the perfect supercell's, averaged over the defect's own symmetry.", "known_error": "On about 4×4×4 k-points the main method (PBEsol, or RPBE in Fe, Co and Ni) missed 63 measured volumes of solutes and vacancies in elemental metals by just over 25% of their mean size on average, with every clear sign right, which narrowly fails a mark that was set beforehand. It was worst in iron and for both vacancies that were checked, whose contractions came out about twice the measured ones. No compound was checked. The series' departures from straight lines depend on the k-mesh, and are unsure.", "definitions": "Strain and stress are positive in tension. The conventional cell's a lies along x and its b in the plane of x and y, and tensors are listed as xx, yy, zz, yz, xz and xy. The elastic dipole is minus the formation energy's slope in the strain, with the atoms' chemical potentials fixed. The relaxation volume is that energy's slope in the pressure, where 1 Å³ is 6.24 meV/GPa. It's the crystal's change of volume at a fixed number of sites. An atom's listed neighbours are only its nearest, and may leave out bonds that are over about a tenth longer. Under biaxial strain the crystal is a film on the named plane with a free face, and under uniaxial stress a bar along the named direction with free sides, both by linear elasticity.", "notes": ["In this host the slopes under biaxial strain or uniaxial stress may depend on the k-mesh. In three of eight repeats on a finer k-mesh in non-cubic metals, a single defect's slope under biaxial strain or uniaxial stress moved by 12 to 17%, while its volume held."], "host_crystal": {"space_group": "Fddd", "a_b_c_Å": {"PBEsol": [4.761, 8.179, 8.499], "r²SCAN": [4.779, 8.228, 8.52], "RPBE": [4.836, 8.321, 8.611]}, "volume_per_atom_Å3": {"PBEsol": 13.79, "r²SCAN": 13.96, "RPBE": 14.44}, "bulk_modulus_GPa": {"PBEsol": 151, "r²SCAN": 147, "RPBE": 133}, "elastic_constants_in_PBEsol_GPa": {"C11": 336, "C12": 31, "C13": 87, "C22": 338, "C23": 27, "C33": 428, "C44": 76, "C55": 111, "C66": 124}}, "structure_in_PBEsol": {"point_group_within_0.04_Å": "2", "in_words": "One S has 2 Ti at 2.46 Å, 3 Si at 2.62 to 2.71 Å and 3 Ti at 2.65 to 2.70 Å, and lies on a site of Si, which in the perfect crystal has 10 neighbours at a mean 2.65 Å.", "nearest_atoms_Å": ["S 0.00 0.00 0.00", "Ti -1.16 -0.72 2.05", "Ti 1.16 -0.72 -2.05", "Si -1.26 0.61 -2.21", "Si 1.26 0.61 2.21", "Ti -2.33 1.27 0.00", "Ti 2.33 1.27 0.00", "Si 0.00 2.71 0.00", "Ti 0.00 -2.70 0.00"]}, "Bader_charges_and_volumes_in_PBEsol": "S -1.10 e and 16.9 Å³; the perfect host's Si -0.54 e and 15.6 Å³; the perfect host's Ti +1.08 e and 10.2 Å³", "elastic_dipole_eV": {"PBEsol": [-1.4, -1.0, -2.1, 0.0, 1.7, 0.0], "r²SCAN": [-0.5, 0.0, -1.6, 0.0, 1.8, 0.0], "RPBE": [-0.5, -0.1, -1.4, 0.0, 1.7, 0.0]}, "relaxation_volume_Å3": {"PBEsol": -1.5, "r²SCAN": -0.7, "RPBE": -0.7}, "slopes_of_the_formation_energy": {"meV_per_%_of_biaxial_strain": {"(0 0 1)": {"PBEsol": 18, "r²SCAN": 2, "RPBE": 2}}, "meV_per_%_of_strain_under_uniaxial_stress": {"[1 0 0]": {"PBEsol": 9, "r²SCAN": 2, "RPBE": 3}}}, "agreement_of_the_methods": "Each of the defect's volumes and slopes has 3 methods. Of the 3 that aren't close to zero, they agree on every sign, and their range is a median 73% of the largest size.", "series_in_PBEsol": {"hydrostatic_pressure": {"volume_change_%": [-1.5, 0.0, 1.5], "pressure_GPa": [2.35, 0.0, -2.19], "defect": {"change_in_formation_energy_meV": [-22, 0, 20], "mean_distance_from_S_to_its_5_nearest_Ti_Å": [2.571, 2.584, 2.597]}}, "biaxial_strain_on_(0 0 1)": {"strain_%": [-2.0, -1.0, 0.0, 1.0, 2.0], "stress_GPa": [-7.89, -3.73, 0.0, 3.33, 6.28], "volume_change_per_unit_strain": 1.73, "defect": {"change_in_formation_energy_meV": [-62, -26, 0, 12, 15], "mean_distance_from_S_to_its_5_nearest_Ti_Å": [2.548, 2.566, 2.584, 2.602, 2.621]}}, "uniaxial_stress_along_[1 0 0]": {"strain_%": [-1.0, 0.0, 1.0], "stress_GPa": [-3.27, 0.0, 3.06], "volume_change_per_unit_strain": 0.73, "defect": {"change_in_formation_energy_meV": [-11, 0, 7], "mean_distance_from_S_to_its_5_nearest_Ti_Å": [2.576, 2.584, 2.593]}}}, "run_times": ["PBEsol relaxation, in the DFT code (96 atoms): 24 s on 32 vCPUs (Intel Xeon).", "PBEsol relaxation and search for lower states of the perfect supercell, in the DFT code (96 atoms): 91 s on 32 vCPUs (AMD EPYC).", "PBEsol relaxation and search for lower states, in the DFT code (96 atoms): 202 s on 32 vCPUs (AMD EPYC).", "PBEsol relaxations and searches for lower states under strain of the perfect supercell, in the DFT code, 3 runs (96 atoms): 197 to 378 s each on 32 vCPUs (AMD EPYC).", "PBEsol relaxations and searches for lower states under strain, in the DFT code, 3 runs (96 atoms): 508 to 1,292 s each on 32 vCPUs (Intel Xeon).", "r²SCAN relaxation and search for lower states of the perfect supercell, in the DFT code (96 atoms): 160 s on 32 vCPUs (AMD EPYC).", "r²SCAN relaxation and search for lower states, in the DFT code (96 atoms): 573 s on 32 vCPUs (Intel Xeon).", "RPBE relaxation and search for lower states of the perfect supercell, in the DFT code (96 atoms): 89 s on 32 vCPUs (AMD EPYC).", "RPBE relaxation and search for lower states, in the DFT code (96 atoms): 149 s on 32 vCPUs (AMD EPYC)."]}